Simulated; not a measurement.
{"formula": "AgBr5", "space_group": "P2_1/m", "property": "orbital make-up of the electronic states", "method": {"name": "r²SCAN+rVV10, with Löwdin's projections of the states", "program": "our DFT code", "known_error": "In our tests on 61 crystals, our DFT code and VASP agreed within 0.05 eV on a centre and 1 point on a share nine times in ten, but another choice of orbitals often changes a share by 10 to 60% of itself, and typically moves a centre by 0.1 eV, or by 0.3 for an early metal's d and 0.7 for a metal's p."}, "notes": ["Our DFT code projects the states on free atoms' orbitals, made orthogonal by Löwdin's method, and our own script averages over energy, so counts and shares are approximate.", "A shell's centre is the mean energy of the middle 80% of its filled states, over all its element's atoms, and its marks are the means around their 10% and 90% points. Its count includes its share of the bonds, so a formally empty shell has one too.", "Energies are from the valence-band top, and states are counted down to −12 eV, or −17 for Br 4p. A shell may have gaps between its marks, so its centre is a mean and needn't be a level. Weight in a distant band can pull a mark far out, and the centre too.", "The shares of the highest filled and the lowest empty state are means over any states that are degenerate with them. Those within 0.3 eV can differ, since a flatter band nearby can outweigh that state.", "The rest of the states lies in shells that aren't named, such as most elements' outer s, or in no orbital, as between the atoms. Most metals' empty p shells aren't projected on, so their neighbours' counts and shares take in part of that weight.", "These states are calculated without spin–orbit coupling, which would split Br 4p.", "The remaining notes are on the crystal's structure and ground state.", "r²SCAN+rVV10 puts Cu's and Ag's filled d levels too high, so such a compound's gap is typically 1 to 2 eV too narrow, and can close."], "values": {"filled_shells": {"Ag 4d": {"electrons_per_atom": 9.9, "centre_eV": -2.14, "lower_mark_eV": -3.4, "upper_mark_eV": -0.6}, "Br 4p": {"electrons_per_atom": 5.1, "centre_eV": -2.34, "lower_mark_eV": -4.9, "upper_mark_eV": -0.5}}, "shares_within_0.3_eV_of_the_valence_band_top_percent": {"Br 4p": 77, "Ag 4d": 21, "the rest": 2}, "shares_within_0.3_eV_of_the_conduction_band_bottom_percent": {"Br 4p": 92, "the rest": 8}, "shares_of_the_highest_filled_state_percent": {"Br 4p": 80, "Ag 4d": 19, "the rest": 1}, "shares_of_the_lowest_empty_state_percent": {"Br 4p": 87, "the rest": 13}}, "structure": {"cell": {"a": 5.711, "b": 11.671, "c": 6.341, "beta": 103.83}, "sites": [["Ag", "2e", 0.2092, 0.25, 0.1291], ["Br", "2e", 0.663, 0.25, 0.2941], ["Br", "4f", 0.1068, 0.5743, 0.9187], ["Br", "4f", 0.274, 0.1505, 0.6734]], "relaxed_in": "r²SCAN+rVV10", "starting_structure": "a calculated one from the Alexandria database"}, "ground_state": {"method": "r²SCAN+rVV10", "program": "our DFT code", "energy_above_hull_meV_per_atom": 126, "magnetic_order": "none"}, "run_times": {"this_property": ["Our DFT code, r²SCAN+rVV10 single point with density of states (12 atoms, 60 k-points, 450-point k-mesh for the density of states): 48 s on 16 vCPUs (Intel Xeon)."]}}